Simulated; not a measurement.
{"formula": "C13H12ClNO3S", "space_group": "P-1", "property": "refractive index and optical absorption", "method": {"name": "r²SCAN+rVV10 by independent particles, moved to HSE06's gap, without excitons, local fields, phonons or spin–orbit coupling", "program": "dft", "known_error": "In our tests on three crystals of molecules or rare-gas atoms the refractive index was 6 to 9% too high, partly because their relaxed cells are denser than the measured ones."}, "notes": ["Local fields, which are strong in a molecule or a molecular ion, would lower the index most along its bonds, and can halve the birefringence, though they hardly changed a carbonate's.", "The onsets rest on HSE06's gap, which is too narrow in such crystals, and leave out excitons, which lower a real edge and so take back much of that error, or reverse it. In our two tests, that gap lay 0.3 and 0.4 eV above the measured edge of absorption.", "Coordinates of k are in the reciprocal axes of the conventional cell.", "The remaining notes are on the crystal's structure and ground state.", "In a crystal of molecules, the gap in r²SCAN+rVV10 was typically 35 to 45% narrower than by G₀W₀ in our tests."], "values": {"refractive_index_at_long_wavelengths": 1.76, "electronic_permittivity": 3.11, "refractive_index_at_589_nm": 1.81, "refractive_index_at_589_nm_by_polarisation": {"at 60° from a": 1.7, "at 34° from a": 1.77, "at 32° from c": 1.95}, "birefringence_at_long_wavelengths": 0.226, "birefringence_at_589_nm": 0.245, "abbe_number": 23, "onset_of_direct_absorption_at_1_per_μm_eV": 4.2, "onset_above_band_gap_eV": 0.05, "onset_of_direct_absorption_at_10_per_μm_eV": 4.32, "direct_absorption_at_589_nm_per_μm": 0, "efficiency_of_an_ideal_solar_cell_0.5_μm_thick_by_direct_absorption_percent": 0.0}, "structure": {"cell": {"a": 7.975, "b": 8.678, "c": 10.484, "alpha": 77, "beta": 75.77, "gamma": 66.89}, "sites": [["C", "2i", 0.0148, 0.1219, 0.3349], ["C", "2i", 0.0807, 0.2757, 0.5151], ["C", "2i", 0.0997, 0.6833, 0.5022], ["C", "2i", 0.1303, 0.7627, 0.5913], ["C", "2i", 0.1946, 0.0837, 0.3524], ["C", "2i", 0.1923, 0.4848, 0.1203], ["C", "2i", 0.227, 0.1592, 0.4431], ["C", "2i", 0.2172, 0.3665, 0.0403], ["C", "2i", 0.241, 0.6247, 0.0626], ["C", "2i", 0.2871, 0.39, 0.9051], ["C", "2i", 0.2788, 0.1313, 0.872], ["C", "2i", 0.3161, 0.6487, 0.9288], ["C", "2i", 0.3383, 0.532, 0.8489], ["H", "2i", 0.0151, 0.9393, 0.7315], ["H", "2i", 0.1081, 0.3326, 0.5861], ["H", "2i", 0.137, 0.466, 0.2255], ["H", "2i", 0.1353, 0.1568, 0.9224], ["H", "2i", 0.2153, 0.5943, 0.4459], ["H", "2i", 0.1776, 0.2578, 0.0846], ["H", "2i", 0.3096, -0.0084, 0.298], ["H", "2i", 0.3665, 0.1261, 0.4586], ["H", "2i", 0.3057, 0.0666, 0.7876], ["H", "2i", 0.3614, 0.7544, 0.8874], ["H", "2i", 0.3719, 0.0528, 0.942], ["H", "2i", 0.448, 0.4413, 0.6694], ["O", "2i", 0.3125, 0.2847, 0.8187], ["O", "2i", 0.3548, 0.8547, 0.6703], ["O", "2i", 0.4803, 0.6837, 0.4846], ["N", "2i", 0.422, 0.544, 0.7135], ["S", "2i", 0.3582, 0.7209, 0.6092], ["Cl", "2i", 0.2152, 0.7742, 0.1596]], "relaxed_in": "r²SCAN+rVV10", "starting_structure": "a measured one from the Crystallography Open Database"}, "ground_state": {"method": "r²SCAN+rVV10", "program": "dft", "energy_above_hull_meV_per_atom": 279, "magnetic_order": "none"}, "notes_on_the_results": {"notes": ["Every transition is moved up by 0.80 eV, which makes the least direct gap 4.19 eV, as in HSE06. The band gap in HSE06 is 4.15 eV, and without phonons nothing is absorbed between the two.", "The transition across r²SCAN+rVV10's least direct gap, at a point near k = (0, 0.28, 0.08), is forbidden or nearly so: its Kane energy 2|p|²/m is under 0.01 eV. The first transition at that point whose mean Kane energy is 1 eV or more lies 0.92 eV higher.", "Some polarisation reaches 1 per μm at 4.19 eV, and each has done so by 4.58 eV. But they don't all reach it at once until 4.82 eV.", "Up to 11 eV, the mean ε₂, smoothed by 0.1 eV, has 5 peaks, of which the lowest in energy and the most prominent are 0.87 at 4.4 eV, 3.3 at 5.1 eV, 4.9 at 6.2 eV and 2.6 at 10.5 eV.", "The remaining notes are on the crystal's structure and ground state.", "Its volume ends 6% smaller than in the measured structure from which it began. The calculation leaves out thermal and zero-point expansion."]}, "run_times": {"this_property": ["HSE06 single point with band energies (62 atoms, 12 k-points, bands at 8 k-points): 55 s on 32 vCPUs (Intel Xeon).", "r²SCAN+rVV10 single point with independent-particle optics (62 atoms, 36 k-points, 253 bands, k·p interpolation between the k-points): 46 s on 16 vCPUs (AMD EPYC).", "r²SCAN+rVV10 single point with independent-particle optics (62 atoms, 36 k-points, 1 k-point for the optics, 88 empty bands): 41 s on 16 vCPUs (AMD EPYC).", "Together these used 53 vCPU-minutes."]}}